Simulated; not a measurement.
{"formula": "NbSi2", "space_group": "P6_222", "property": "phonon spectrum", "method": {"name": "harmonic phonons by finite displacements in r²SCAN", "program": "The DFT code for the forces and phonopy 4.13 for the dynamical matrices, with our own scripts for the force constants, their interpolation and the sums", "known_error": "In our tests on crystals that r²SCAN makes metals without moments, the entropy at 298 K was typically 2% from the measured one and at worst 13% too low (13 crystals), the highest optical frequency at Γ, without any longitudinal shift, typically 4% and at worst 14% (14), and the zone's boundary wasn't tested. Those tests had phonopy's usual interpolation, and not this one, which hasn't been tested against measurement. It's least sure for the softest sound waves, which it can make too stiff or too soft, and so for the displacements, above all in layers, chains or molecules."}, "notes": ["The force constants are from frozen waves at 4 distinct wavevectors, on a superlattice that is at least 9 Å across.", "The electrons are smeared by 0.15 eV, which weakens any anomaly that comes from the Fermi surface.", "On a superlattice under 10 Å across the displacements may be off by 5% or more, since it has few of the long waves on which they rest.", "The sums over the modes are given whether or not the crystal survives to each temperature, and leave out anharmonicity, thermal expansion and the electrons' part.", "The k-points can move a metal's low modes far: in our tests a denser mesh raised one by half in one metal, and made a large imaginary one real in another.", "An instability that the Fermi surface causes between the calculated wavevectors could be missed, as could a weak one to a uniform strain.", "The Debye temperature is that of a Debye spectrum with the same mean frequency, and can lie far from the usual one, which rests on the sound waves."], "values": {"has_imaginary_modes": false, "highest_frequency_cm-1": 408, "optical_frequencies_at_gamma_cm-1": [147, 201, 201, 206, 206, 227, 235, 240, 240, 263, 270, 270, 293, 293, 299, 334, 334, 352, 365, 365, 371, 379, 397, 397], "frequencies_at_zone_boundary_cm-1": {"A": [104, 110, 110, 145, 196, 196, 198, 204, 222, 222, 256, 259, 259, 263, 278, 278, 303, 303, 328, 328, 345, 350, 350, 370, 379, 379, 408], "M": [156, 160, 176, 177, 198, 200, 211, 222, 232, 251, 252, 259, 264, 266, 269, 276, 288, 304, 311, 330, 338, 354, 370, 373, 384, 389, 399], "L": [178, 180, 181, 187, 192, 207, 212, 212, 223, 225, 238, 246, 256, 259, 267, 300, 302, 320, 323, 327, 337, 365, 369, 370, 382, 389, 399]}, "dispersion_cm-1": {"(ζ, 0, 0)": {"ζ = 0": [0, 0, 0, 147, 201, 201, 206, 206, 227, 235, 240, 240, 263, 270, 270, 293, 293, 299, 334, 334, 352, 365, 365, 371, 379, 397, 397], "ζ = 1/4*": [98, 105, 154, 170, 200, 203, 209, 218, 227, 235, 246, 250, 259, 268, 270, 275, 292, 311, 325, 330, 339, 360, 371, 371, 382, 392, 397], "ζ = 1/2": [156, 160, 176, 177, 198, 200, 211, 222, 232, 251, 252, 259, 264, 266, 269, 276, 288, 304, 311, 330, 338, 354, 370, 373, 384, 389, 399]}, "(ζ, ζ, 0)": {"ζ = 0": [0, 0, 0, 147, 201, 201, 206, 206, 227, 235, 240, 240, 263, 270, 270, 293, 293, 299, 334, 334, 352, 365, 365, 371, 379, 397, 397], "ζ = 1/3*": [164, 180, 180, 186, 196, 196, 215, 215, 219, 250, 255, 262, 262, 270, 270, 284, 284, 312, 313, 313, 342, 350, 379, 381, 381, 390, 390], "ζ = 1/2": [156, 160, 176, 177, 198, 200, 211, 222, 232, 251, 252, 259, 264, 266, 269, 276, 288, 304, 311, 330, 338, 354, 370, 373, 384, 389, 399]}, "(0, 0, ζ)": {"ζ = 0": [0, 0, 0, 147, 201, 201, 206, 206, 227, 235, 240, 240, 263, 270, 270, 293, 293, 299, 334, 334, 352, 365, 365, 371, 379, 397, 397], "ζ = 1/4*": [62, 64, 111, 138, 173, 196, 216, 218, 224, 226, 251, 252, 259, 262, 277, 290, 292, 301, 328, 342, 343, 355, 363, 370, 380, 383, 406], "ζ = 1/2": [104, 110, 110, 145, 196, 196, 198, 204, 222, 222, 256, 259, 259, 263, 278, 278, 303, 303, 328, 328, 345, 350, 350, 370, 379, 379, 408]}}, "density_of_states": {"bin_width_cm-1": 25, "percent_of_modes": [0, 0, 0, 1, 1, 2, 5, 10, 12, 12, 13, 6, 10, 7, 9, 12, 1]}, "mean_frequency_cm-1": 272, "mean_frequency_by_element_cm-1": {"Nb": 221, "Si": 298}, "debye_temperature_of_the_mean_frequency_K": 523, "widest_gap_cm-1": 0, "zero_point_energy_meV_per_atom": 50.7, "vibrational_free_energy_meV_per_atom": {"50 K": 51, "100 K": 50, "200 K": 41, "298 K": 23, "600 K": -70, "1000 K": -252}, "vibrational_entropy_J_per_K_mol_atoms": {"50 K": 0.4, "100 K": 3.6, "200 K": 13.1, "298 K": 21.1, "600 K": 37.2, "1000 K": 49.6}, "isochoric_heat_capacity_J_per_K_mol_atoms": {"50 K": 1.6, "100 K": 8.7, "200 K": 18.2, "298 K": 21.5, "600 K": 24.0, "1000 K": 24.6}, "isochoric_specific_heat_at_298_K_J_per_g_K": 0.432, "mean_on_site_force_constant_N_per_m": {"Nb": 288, "Si": 155}, "rms_displacement_along_one_axis_at_298_K_Å": {"Nb": 0.048, "Si": 0.065}, "rms_displacement_along_one_axis_at_0_K_Å": {"Nb": 0.03, "Si": 0.047}, "rms_displacement_by_axis_at_298_K_Å": {"Nb": {"c": 0.048, "perpendicular to c": 0.048}, "Si": {"c": 0.061, "perpendicular to c": 0.067}}}, "measured": ["Measured: Debye temperature 688 K (from elastic constants, resonant ultrasound).", "Measured: Debye temperature 579 K (calorimetric, low-temperature specific heat).", "Measured: Debye temperature 688 K (single crystal, from elastic constants by resonant ultrasound spectroscopy).", "Measured: heat capacity 21.538 J/(K·mol of atoms) (298 K).", "Measured: heat capacity 64.6 J/(mol K), or 21.53 J/(K·mol of atoms) (298.15 K).", "Measured: heat capacity 21.53 J/(K·mol of atoms) (298.15 K).", "Measured: standard entropy 69.873 J/(mol K) (298 K).", "Measured: standard entropy 69.9 J/(mol K), or 23.3 J/(K·mol of atoms) (hexagonal, 298 K).", "Measured: standard entropy 23.3 J/(K·mol of atoms) (hexagonal, 298 K)."], "structure": {"cell": {"a": 4.796, "c": 6.579}, "sites": [["Nb", "3c", 0.5, 0, 0], ["Si", "6i", 0.1584, 0.3168, 0]], "relaxed_in": "r²SCAN", "starting_structure": "a measured one from the Crystallography Open Database"}, "ground_state": {"method": "r²SCAN", "program": "dft", "energy_above_hull_meV_per_atom": 0, "magnetic_order": "none"}, "notes_on_the_results": {"notes": ["For the interpolation, each force constant is shared among its pair's periodic images, with weights that fall as the seventh power of their distance, and the shares are then adjusted to meet Born and Huang's conditions of rotational invariance and zero stress. That leaves the modes at the superlattice's own wavevectors as they were calculated.", "The zone's boundary is listed only where a wave doubles the cell. The softest mode there has 61% of its kinetic energy on Nb and 39% on Si, and moves the atoms mostly perpendicular to c.", "The spectrum has no gap wider than 6 cm⁻¹.", "The dispersion's lines are in the reciprocal axes of the conventional cell, and run from Γ up to the wave that doubles the primitive cell. A point with * is interpolated, which is least sure for the lowest branches, and can make a real mode imaginary, or an imaginary one real. On a superlattice under 10 Å across, a low mode with * can be off by half or more, as one was in our test of HfVGe."]}, "run_times": {"this_property": ["r²SCAN single point (9 atoms, 800 k-points): 9 s on 4 vCPUs (AMD EPYC).", "r²SCAN single point, 25 runs: from 12 s (9 atoms, 800 k-points) to 64 s (18 atoms, 400 k-points) on 16 vCPUs, summing to 13 min.", "phonopy, phonon spectrum and thermal properties from given force constants (9 atoms): 1 s on 4 vCPUs (AMD EPYC).", "phonopy, phonon spectrum and thermal properties from given force constants (9 atoms): 2 s on 1 vCPU (Intel Xeon).", "phonopy, phonon density of states from given force constants (9 atoms): 1 s on 1 vCPU (Intel Xeon).", "phonopy, phonon dispersion from given force constants (9 atoms): 1 s on 1 vCPU (Intel Xeon).", "Together these used 3.6 vCPU-hours."]}}